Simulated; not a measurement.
{"formula": "Ga3AsS3", "space_group": "Cm", "property": "relaxed structure and formation energy", "method": {"name": "r²SCAN", "program": "dft", "known_error": "On compounds other than oxides and halides in our tests, it missed measured formation enthalpies by 0.06 eV per atom and volumes by 1.6% on average. Its competing phases and elements may have used any of our builds. Put on one zero, their energies agreed within 0.13 meV per atom in nine of ten, but about one magnetic run in fifty ended in another state."}, "notes": ["A learned potential took the relaxation's first steps, and DFT finished it. No distortion of lower symmetry was looked for, except any that an order of spins or orbitals brings, so the crystal may be unstable against one.", "The hull is built from a list of measured and predicted phases of these elements, in the same method. Most of those were relaxed by a learned potential and then loosely by DFT, which in a few left the potential's cell as it was.", "A label such as Ga1 counts that element's sites, in the structure's order.", "The gap in r²SCAN is typically 20 to 30% too narrow, by our tests."], "structure": {"cell": {"a": 12.757, "b": 3.783, "c": 6.638, "beta": 99.28}, "sites": [["Ga", "2a", 0, 0, 0], ["Ga", "2a", 0.2238, 0, 0.7624], ["Ga", "2a", 0.4926, 0, 0.4969], ["As", "2a", 0.418, 0, 0.8096], ["S", "2a", 0.1756, 0, 0.0666], ["S", "2a", 0.6749, 0, 0.5527], ["S", "2a", 0.9311, 0, 0.3077]], "relaxed_in": "r²SCAN", "before_relaxation": {"source": "a calculated one, made by putting other elements into a structure from the Materials Project or the Crystallography Open Database and relaxing it with the learned potential PET-OMat", "space_group": "Cm", "cell": {"a": 12.956, "b": 3.832, "c": 6.721, "beta": 98.98}, "sites": [["Ga", "2a", 0, 0, 0], ["Ga", "2a", 0.2228, 0, 0.7629], ["Ga", "2a", 0.4943, 0, 0.4986], ["As", "2a", 0.4174, 0, 0.8104], ["S", "2a", 0.1743, 0, 0.066], ["S", "2a", 0.6755, 0, 0.5529], ["S", "2a", 0.9327, 0, 0.3104]]}}, "values": {"formation_energy_eV_per_atom": -0.688, "energy_above_hull_meV_per_atom": 22, "cohesive_energy_eV_per_atom": 3.58, "band_gap_eV": 1.22, "gap_is_direct": false, "least_direct_gap_eV": 1.36, "density_g_per_cm3": 3.99, "volume_Å3_per_atom": 22.58, "magnetic_order": "none", "dimensions_of_bonding": 3, "is_polar": true, "nearest_neighbours_Å": {"Ga–S": 2.2, "Ga–As": 2.42}, "neighbours": {"Ga1": "2 S at 2.21 and 2.35 Å and 2 As at 2.42 Å [GaS₂As₂ tetrahedron, angles 103 to 116°]", "Ga2 and Ga3": "3 S at 2.20 to 2.37 Å and 1 As at 2.42 to 2.45 Å [GaS₃As tetrahedron, angles 104 to 117°]", "As": "4 Ga (3 at 2.42 and 1 at 2.45 Å)", "S1": "2 Ga at 2.20 and 2.21 Å (104° apart)", "S2 and S3": "3 Ga at 2.30 to 2.37 Å"}, "shortest_distances_of_other_pairs_Å": {"Ga–Ga": 3.48}, "lowest_mixture_of_other_formulas": [{"formula": "Ga2S3", "space_group": "Cc", "share_of_atoms": 0.714, "formation_energy_eV_per_atom": -0.813, "structure_is_from": "the Materials Project"}, {"formula": "GaAs", "space_group": "F-43m", "share_of_atoms": 0.286, "formation_energy_eV_per_atom": -0.454, "structure_is_from": "the Materials Project"}], "energy_above_that_mixture_meV_per_atom": 22}, "notes_on_the_results": {"notes": ["Through its 2 As and 2 S, Ga1 shares corners with 9 Ga (Ga–S/As–Ga 103 to 114°). Through its 1 As and 3 S, Ga2 shares corners with 8 Ga (Ga–S/As–Ga 104 to 115°). Through its 1 As and 3 S, Ga3 shares corners with 9 Ga (Ga–S/As–Ga 105 to 115°).", "The formation energy is relative to α-Ga, black As (not its usual form) and orthorhombic S₈.", "Another structure of this formula, one built by analogy in space group Pmn2_1, lies 2 meV per atom below the crystal, which counts as a tie, and has nearly the same volume.", "No moments survive from a start with parallel spins.", "The band gap is indirect, from the zone-boundary point k = (1, 0, 0) to Γ. The least direct gap lies at Γ. Here k is in the reciprocal axes of the conventional cell."]}, "run_times": {"relaxation_and_ground_state": ["The learned potential PET-MAD, first guess at the structure, which DFT may not use (7 atoms): 16 s on 4 vCPUs (Intel Xeon).", "r²SCAN single point, 2 runs (7 atoms): 12 s (72 k-points, spin-polarised) and 17 s (270 k-points) on 4 vCPUs (AMD EPYC).", "r²SCAN relaxation (7 atoms, 72 k-points, 5 steps): 13 s on 4 vCPUs (AMD EPYC).", "r²SCAN single point with band energies, 2 runs (7 atoms, 72 k-points): 12 s (bands at 22 k-points) and 16 s (bands at 113 k-points) on 4 vCPUs (AMD EPYC).", "Together these used 5.7 vCPU-minutes."]}}